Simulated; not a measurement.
{"formula": "Ca2Au7Al3", "space_group": "P2/m", "property": "Mössbauer parameters", "of": {"nucleus": "197Au"}, "method": {"name": "r²SCAN", "program": "dft", "known_error": "Those of linear gold(I) were 11 to 38% too small, and those of square-planar gold(III) up to 1.9 mm/s off, most of all where the measured one is near zero."}, "notes": ["Spin–orbit coupling is left out, which can move the gradients at and beside Au. In our tests it moved some heavy elements' by next to nothing, and Bi's in Bi₂Se₃ by over half.", "Where the asymmetry is near 1, the signs and Vzz's axis say little.", "The line was fitted to shifts from −1.47 to +2.45 mm/s, so one outside that range may be further off."], "values": {"sites": {"Au1": {"isomer_shift_mm_per_s": null, "quadrupole_splitting_mm_per_s": 2.13, "Vzz_1e21_V_per_m2": 19.9, "asymmetry": 0.27, "Vzz_axis": "at 58° to its shortest bond (to Al)"}, "Au2": {"isomer_shift_mm_per_s": null, "quadrupole_splitting_mm_per_s": 2.52, "Vzz_1e21_V_per_m2": 23.6, "asymmetry": 0.15, "Vzz_axis": "at 55° to its shortest bond (to Al)"}, "Au3": {"isomer_shift_mm_per_s": null, "quadrupole_splitting_mm_per_s": 1.29, "Vzz_1e21_V_per_m2": 12.1, "asymmetry": 0.01, "Vzz_axis": "at 67° to its shortest bond (to Al)"}, "Au4": {"isomer_shift_mm_per_s": null, "quadrupole_splitting_mm_per_s": -1.47, "Vzz_1e21_V_per_m2": -12.4, "asymmetry": 0.85, "Vzz_axis": "along b"}, "Au5": {"isomer_shift_mm_per_s": null, "quadrupole_splitting_mm_per_s": 1.17, "Vzz_1e21_V_per_m2": 10.8, "asymmetry": 0.34, "Vzz_axis": "at 78° to its shortest bond (to Al)"}}}, "structure": {"cell": {"a": 5.732, "b": 4.444, "c": 9.223, "beta": 90.12}, "sites": [["Ca", "2m", 0.2334, 0, 0.7557], ["Au", "1b", 0, 0.5, 0], ["Au", "1e", 0.5, 0.5, 0], ["Au", "1f", 0, 0.5, 0.5], ["Au", "2m", 0.2559, 0, 0.1012], ["Au", "2m", 0.2902, 0, 0.4108], ["Al", "1h", 0.5, 0.5, 0.5], ["Al", "2n", 0.2355, 0.5, 0.2485]], "relaxed_in": "r²SCAN", "starting_structure": "a calculated one, made by putting other elements into a structure from the Materials Project or the Crystallography Open Database and relaxing it with the learned potential PET-OMat"}, "ground_state": {"method": "r²SCAN", "program": "dft", "energy_above_hull_meV_per_atom": 62, "magnetic_order": "none"}, "notes_on_the_results": {"notes": ["The parameters are for atoms at rest. Velocities are for the γ ray of 77.3 keV. The splitting has the sign of eQVzz, for the ground level's tabulated quadrupole moment Q of +547 mb (Stone, IAEA, INDC(NDS)-0833, 2021). A site's number counts its element's sites in the structure's order.", "At Au1 the isomer shift comes out as +2.04 mm/s.", "At Au2 the isomer shift comes out as +1.96 mm/s.", "At Au3 the isomer shift comes out as +2.49 mm/s.", "At Au4 the isomer shift comes out as +2.70 mm/s.", "At Au5 the isomer shift comes out as +2.88 mm/s.", "By Löwdin's projections in the DFT code, Au1's d orbitals hold 9.69 electrons, and dxy + dx²−y² − (dxz + dyz)/2 − dz² is −0.02, with z along the axis of Vzz; Au2's d orbitals hold 9.70 electrons, and dxy + dx²−y² − (dxz + dyz)/2 − dz² is −0.03, with z along the axis of Vzz; Au4's d orbitals hold 9.67 electrons, and dxy + dx²−y² − (dxz + dyz)/2 − dz² is +0.06, with z along the axis of Vzz. These counts move charge from anions to cations, so they compare only between sites with like neighbours, and to about 0.03 electron. A positive imbalance makes Vzz more positive, but uneven p orbitals, which aren't counted, often outweigh it.", "The isomer shift is against a source in Pt, from the density at the nucleus by a straight line that is fitted to the measured shifts of 12 sites. It misses those by nearly a fifth of their range, so the shift isn't given as a value."]}, "run_times": {"this_property": ["r²SCAN single point with electric field gradients (12 atoms, 792 k-points): 1.7 min on 4 vCPUs (Intel Xeon).", "r²SCAN single point with electric field gradients on a coarser k-mesh as a check (12 atoms, 378 k-points): 83 s on 4 vCPUs (Intel Xeon).", "r²SCAN single point (12 atoms, 378 k-points): 19 s on 16 vCPUs (AMD EPYC).", "Together these used 17 vCPU-minutes."]}}